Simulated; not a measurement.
{"material": "amorphous SiO₂/largely crystalline HfO₂ with an oxide layer of 50% Ta and 50% Y, at 3.6×10¹⁴ cations/cm²", "family": "thinner and thicker dipole layers between amorphous silica and largely crystalline hafnia", "design": {"dopant": "Y", "codopant": "Ta", "share": 50, "cations": 4}, "added_cations_1e14_per_cm2": {"Ta": 1.81, "Y": 1.81}, "method": "Learned potentials made this structure. NEP89 quenched the two films, and PET-MAD relaxed them, and then, with every mass set to 25 u, melted the middle of the stack at 5000 K, held it at 3200 K for 4.5 ps, cooled it to 1400 K in 9 ps and then to 100 K, and relaxed it. r²SCAN at 500 eV (PAW, Γ point, dipole correction) then relaxed it for up to 12 steps, towards 0.12 eV/Å. Atoms tagged 0 stayed where the potentials put them, and those tagged 2 moved as one body. The undoped stacks' and crystalline oxides' values were calculated beforehand in the DFT code, with the same PAW files. A threshold shift is the vacuum step of a blank, which is the same stack with a layer of HfO₂, less this stack's. The blank's layer has as many cations as this one. What HSE06 adds to the blank is taken from a blank with eight. No cell was tested for whether bonds still join the silica to the hafnia.", "check_against_measurements": "At this dose the method failed its check. With La, Al and Y, mean shifts from the blank were 0.165 V off, where predicting no shift gives 0.166, though the three came out in the measured order. From the stack with no layer, which wasn't the check's zero, they were 0.05 V off. The measured values were interpolated or scaled from other doses, and the other elements and quantities are unchecked at this one. Measured with Ta alone, in other stacks: about +0.1 V from a cap of unknown dose (Sato et al., VLSI Symposium 2008). Measured with Y alone, in other stacks: −0.14 V for 0.1 nm of its oxide, and −0.22 V for 0.7 nm (Zheng et al., IEEE Transactions on Electron Devices, 2022).", "limits": "There is no silicon channel, gate metal or fixed charge, and the layer was put at the interface by hand. The potentials have no explicit long-range electrostatics. PET-MAD's energies favour large dipoles more than r²SCAN's do, so it probably exaggerates differences between layers. The slab's free faces can set its gap. The melt's height is fixed by an assumed volume for each oxide, which the added thickness mostly repeats.", "note": "This is one small glass. Its step scatters from glass to glass by 0.6 to 1.2 V, depending on the layer, so only the mean of many is a prediction. A state's shares are as the DFT code divides it among the atoms, and another division would give other shares.", "zero_of_the_shifts": "The blank only adds HfO₂ to HfO₂, which should shift nothing, yet its vacuum step lies 0.21 ± 0.05 V from that of the stack with no layer, for an unknown cause. So the zero of these shifts is unsure by about that much, and those from the blank were mostly more negative than the measured ones. This layer's mean shift is negative from the blank and positive from the stack with no layer, so the calculation doesn't show which way it moves a threshold.", "threshold_shift_of_all_cells_V": {"mean": -0.13, "standard_error": 0.082, "cells": 127, "mean_from_the_stack_with_no_layer": 0.084}, "r2SCAN": {"vacuum_step_hafnia_less_silica_eV": -1.238, "slab_gap_eV": 4.341, "highest_filled_state_shares": {"O": 0.96, "Si": 0.01, "Hf": 0.01, "Ta": 0.01, "Y": 0.01}, "lowest_empty_state_shares": {"O": 0.36, "Si": 0.01, "Hf": 0.2, "Ta": 0.41, "Y": 0.02}, "threshold_shift_V": -0.133, "largest_force_left_eV_per_angstrom": 0.108, "dopants": {"Ta": {"effective_coordination_number": 5.02, "oxygen_bond_angstrom": 1.938, "share_of_its_oxygens_on_Si": 0.36, "share_of_its_oxygens_on_Hf": 0.45}, "Y": {"effective_coordination_number": 5.44, "oxygen_bond_angstrom": 2.308, "share_of_its_oxygens_on_Si": 0.42, "share_of_its_oxygens_on_Hf": 0.58}}, "Si_O_Si_bridges": 43, "oxygens_on_one_Si": 10, "O_O_bonds": 0}, "structure_from_the_learned_potentials": {"cell_angstrom": [10.5, 10.5, 28.0], "elements": "O O O O O O O O O Si O O Si Si O Si Si Si O O O O O O O Si O O O O O Si O O O O O O O O O O Si Si Si O Si O O O Si O O O Si Si O O Si Si Si O Si O Si Si O O Si O Si Si O Hf O O O O O O O Hf Hf O O O Hf Hf O Hf O O O Hf Hf O Hf O O O Hf O O O O O O Hf O O O O Hf O O Hf O Hf Hf O O O O Hf O Hf O O O O O Hf O Hf Hf O Hf Hf O Hf O Hf O O O O O Ta O O Ta O Y O O Y", "tags": "100100010010101110101101110110001101111000110010000000101110111110110000222121121221112121122211111112121211212221111122122112111222221221222122111111111111", "positions_angstrom": [[2.676, 2.881, 9.816], [7.977, 2.748, 6.86], [0.426, 9.484, 7.442], [0.07, 9.639, 12.568], [2.584, 2.646, 5.732], [4.185, 0.449, 6.193], [9.515, 9.741, 5.255], [1.45, 5.67, 9.75], [2.039, 4.202, 7.758], [7.746, 1.691, 8.055], [0.945, 1.848, 12.855], [6.371, 1.012, 7.598], [2.715, 1.308, 9.415], [0.568, 9.525, 5.816], [4.128, 2.102, 17.998], [5.31, 5.155, 9.706], [1.7, 5.944, 11.301], [9.56, 9.828, 8.23], [6.506, 10.423, 10.331], [1.297, 8.131, 5.318], [8.697, 6.144, 10.047], [4.214, 0.74, 9.536], [8.597, 4.931, 5.618], [8.689, 8.168, 11.645], [7.578, 2.15, 9.622], [3.341, 3.446, 11.17], [0.085, 3.268, 6.23], [8.309, 5.636, 12.524], [5.501, 6.462, 10.669], [8.351, 9.051, 7.474], [9.152, 0.88, 8.06], [5.559, 10.349, 6.851], [4.791, 4.016, 10.76], [0.122, 5.083, 15.043], [2.138, 6.81, 7.494], [1.91, 0.59, 10.653], [9.881, 9.402, 9.756], [3.213, 8.497, 14.982], [2.3, 4.518, 11.909], [9.245, 4.48, 8.202], [2.243, 1.184, 7.884], [7.773, 6.522, 7.569], [9.078, 6.61, 11.538], [3.84, 7.082, 14.413], [9.147, 3.828, 6.694], [1.614, 5.299, 5.435], [7.369, 2.21, 13.793], [8.038, 7.598, 5.232], [1.598, 0.23, 5.482], [6.657, 4.666, 8.829], [1.607, 3.85, 6.24], [4.051, 5.562, 8.752], [10.165, 6.702, 6.598], [6.602, 9.758, 5.711], [7.369, 1.178, 10.923], [1.216, 6.734, 6.159], [3.403, 2.217, 12.208], [4.716, 7.434, 13.046], [5.135, 9.915, 9.632], [2.69, 1.112, 6.315], [4.445, 7.445, 11.457], [2.855, 7.054, 11.368], [9.508, 9.537, 11.34], [4.528, 8.848, 10.671], [2.219, 1.054, 12.2], [8.066, 5.465, 8.75], [6.845, 1.986, 12.221], [8.739, 0.465, 11.434], [8.619, 6.443, 6.196], [5.19, 9.317, 8.083], [2.451, 5.576, 8.506], [8.099, 9.102, 5.862], [5.524, 3.935, 20.95], [4.055, 7.435, 22.338], [2.759, 2.188, 22.712], [6.639, 7.561, 17.24], [5.201, 9.185, 22.763], [6.927, 5.608, 19.019], [7.569, 5.606, 15.708], [8.054, 3.936, 20.76], [9.425, 2.164, 18.968], [6.641, 5.685, 21.241], [1.39, 2.188, 21.238], [1.673, 2.158, 19.032], [9.415, 6.05, 18.39], [0.322, 2.14, 15.328], [1.392, 9.187, 21.235], [0.452, 5.54, 17.244], [10.452, 2.185, 22.764], [3.031, 0.44, 18.722], [2.53, 6.145, 14.133], [2.76, 9.19, 22.71], [2.758, 5.691, 22.711], [4.054, 0.435, 22.34], [8.108, 3.795, 18.643], [4.692, 0.007, 16.029], [2.945, 3.926, 18.591], [6.98, 0.438, 17.109], [9.635, 3.879, 17.25], [4.814, 6.393, 15.479], [10.226, 0.69, 14.047], [2.804, 7.437, 20.753], [4.271, 9.437, 18.57], [5.199, 5.684, 22.763], [2.049, 0.319, 16.945], [8.009, 5.688, 22.717], [6.933, 2.109, 19.103], [5.735, 1.98, 16.707], [0.274, 3.937, 20.951], [9.337, 8.964, 18.436], [0.275, 7.437, 20.95], [10.453, 9.187, 22.763], [9.305, 7.436, 22.343], [1.515, 9.486, 19.05], [9.818, 0.483, 17.161], [5.929, 5.648, 16.932], [0.826, 9.812, 15.127], [0.525, 9.309, 17.337], [4.053, 3.934, 22.341], [8.055, 0.436, 20.758], [0.756, 7.447, 16.577], [8.011, 2.188, 22.718], [8.056, 7.435, 20.759], [0.306, 2.25, 17.384], [1.787, 3.846, 16.858], [6.642, 2.187, 21.243], [6.919, 9.297, 19.124], [8.298, 0.912, 14.184], [1.555, 5.4, 18.952], [2.804, 0.437, 20.754], [5.526, 0.437, 20.951], [9.307, 0.435, 22.342], [0.276, 0.436, 20.947], [1.39, 5.688, 21.237], [5.746, 9.324, 17.388], [5.201, 2.186, 22.768], [6.642, 9.186, 21.24], [8.347, 0.456, 18.674], [5.528, 7.436, 20.95], [9.304, 3.936, 22.344], [8.01, 9.189, 22.716], [8.076, 7.421, 18.727], [2.802, 3.937, 20.756], [10.452, 5.687, 22.765], [6.674, 3.696, 17.138], [4.342, 5.041, 17.938], [0.267, 6.453, 11.917], [2.953, 0.046, 15.157], [6.086, 2.283, 14.791], [9.305, 7.237, 14.34], [8.804, 5.404, 14.399], [8.315, 3.507, 13.967], [0.835, 7.704, 14.232], [2.739, 10.399, 13.197], [3.092, 1.874, 14.99], [1.762, 3.592, 14.489]]}, "structure_after_r2SCAN": {"cell_angstrom": [10.5, 10.5, 28.0], "elements": "O O O O O O O O O Si O O Si Si O Si Si Si O O O O O O O Si O O O O O Si O O O O O O O O O O Si Si Si O Si O O O Si O O O Si Si O O Si Si Si O Si O Si Si O O Si O Si Si O Hf O O O O O O O Hf Hf O O O Hf Hf O Hf O O O Hf Hf O Hf O O O Hf O O O O O O Hf O O O O Hf O O Hf O Hf Hf O O O O Hf O Hf O O O O O Hf O Hf Hf O Hf Hf O Hf O Hf O O O O O Ta O O Ta O Y O O Y", "tags": "100100010010101110101101110110001101111000110010000000101110111110110000222121121221112121122211111112121211212221111122122112111222221221222122111111111111", "positions_angstrom": [[2.74, 2.888, 9.79], [7.977, 2.748, 6.86], [0.426, 9.484, 7.442], [0.082, 9.563, 12.498], [2.584, 2.646, 5.732], [4.185, 0.449, 6.193], [9.515, 9.741, 5.255], [1.437, 5.643, 9.739], [2.039, 4.202, 7.758], [7.746, 1.691, 8.055], [0.93, 1.799, 12.789], [6.371, 1.012, 7.598], [2.753, 1.316, 9.396], [0.568, 9.525, 5.816], [4.053, 1.97, 17.941], [5.316, 5.169, 9.704], [1.702, 5.92, 11.288], [9.56, 9.828, 8.23], [6.543, 10.367, 10.289], [1.297, 8.131, 5.318], [8.72, 6.145, 10.025], [4.256, 0.759, 9.522], [8.597, 4.931, 5.618], [8.658, 8.137, 11.614], [7.569, 2.136, 9.622], [3.364, 3.442, 11.162], [0.085, 3.268, 6.23], [8.28, 5.557, 12.447], [5.518, 6.498, 10.629], [8.351, 9.051, 7.474], [9.152, 0.88, 8.06], [5.559, 10.349, 6.851], [4.806, 4.054, 10.792], [0.087, 4.983, 14.949], [2.138, 6.81, 7.494], [1.935, 0.586, 10.609], [9.886, 9.359, 9.732], [3.166, 8.423, 14.936], [2.292, 4.489, 11.884], [9.245, 4.48, 8.202], [2.243, 1.184, 7.884], [7.773, 6.522, 7.569], [9.072, 6.582, 11.528], [3.797, 7.022, 14.344], [9.147, 3.828, 6.694], [1.614, 5.299, 5.435], [7.334, 2.101, 13.756], [8.038, 7.598, 5.232], [1.598, 0.23, 5.482], [6.657, 4.666, 8.829], [1.607, 3.85, 6.24], [4.051, 5.562, 8.752], [10.165, 6.702, 6.598], [6.602, 9.758, 5.711], [7.372, 1.135, 10.898], [1.216, 6.734, 6.159], [3.403, 2.204, 12.191], [4.7, 7.418, 13.011], [5.141, 9.91, 9.623], [2.69, 1.112, 6.315], [4.439, 7.451, 11.422], [2.861, 7.029, 11.304], [9.498, 9.491, 11.3], [4.502, 8.871, 10.668], [2.226, 1.03, 12.158], [8.066, 5.465, 8.75], [6.798, 1.894, 12.196], [8.758, 0.438, 11.399], [8.619, 6.443, 6.196], [5.19, 9.317, 8.083], [2.451, 5.576, 8.506], [8.099, 9.102, 5.862], [5.448, 3.791, 20.832], [3.979, 7.291, 22.22], [2.683, 2.044, 22.595], [6.583, 7.432, 17.126], [5.125, 9.041, 22.645], [6.845, 5.485, 18.897], [7.549, 5.487, 15.644], [7.978, 3.792, 20.642], [9.343, 2.036, 18.852], [6.565, 5.541, 21.123], [1.314, 2.044, 21.12], [1.595, 2.021, 18.933], [9.347, 5.895, 18.332], [0.289, 2.03, 15.24], [1.316, 9.043, 21.117], [0.384, 5.418, 17.172], [10.377, 2.041, 22.646], [2.968, 0.296, 18.626], [2.487, 6.108, 14.016], [2.684, 9.046, 22.592], [2.682, 5.547, 22.594], [3.979, 0.291, 22.222], [8.053, 3.677, 18.524], [4.641, -0.084, 15.95], [2.881, 3.782, 18.486], [6.926, 0.296, 17.005], [9.581, 3.754, 17.135], [4.759, 6.28, 15.387], [10.198, 0.606, 13.952], [2.729, 7.293, 20.635], [4.225, 9.316, 18.462], [5.124, 5.54, 22.645], [1.971, 0.223, 16.862], [7.933, 5.544, 22.599], [6.851, 1.975, 18.971], [5.681, 1.854, 16.678], [0.198, 3.794, 20.833], [9.271, 8.828, 18.317], [0.2, 7.293, 20.832], [10.377, 9.043, 22.645], [9.23, 7.292, 22.225], [1.448, 9.349, 18.934], [9.754, 0.357, 17.058], [5.876, 5.521, 16.835], [0.767, 9.72, 15.042], [0.457, 9.188, 17.231], [3.978, 3.79, 22.223], [7.979, 0.293, 20.64], [0.672, 7.319, 16.491], [7.935, 2.045, 22.6], [7.98, 7.292, 20.641], [0.245, 2.12, 17.288], [1.722, 3.725, 16.766], [6.566, 2.043, 21.125], [6.851, 9.152, 19.008], [8.274, 0.808, 14.125], [1.489, 5.261, 18.858], [2.728, 0.293, 20.636], [5.451, 0.293, 20.833], [9.231, 0.291, 22.224], [0.2, 0.293, 20.829], [1.314, 5.544, 21.119], [5.69, 9.187, 17.276], [5.125, 2.042, 22.65], [6.567, 9.042, 21.122], [8.283, 0.317, 18.558], [5.453, 7.292, 20.832], [9.229, 3.792, 22.226], [7.934, 9.045, 22.598], [8.015, 7.289, 18.616], [2.726, 3.793, 20.638], [10.376, 5.543, 22.647], [6.624, 3.578, 17.04], [4.268, 4.88, 17.789], [0.264, 6.427, 11.905], [2.908, -0.025, 15.099], [6.066, 2.159, 14.762], [9.252, 7.136, 14.243], [8.771, 5.294, 14.321], [8.292, 3.398, 13.883], [0.783, 7.614, 14.163], [2.725, 10.355, 13.138], [3.075, 1.808, 14.953], [1.721, 3.496, 14.415]]}, "run_times": ["melt and quench of 2 cells with the learned potential PET-MAD, 64 runs (156 atoms): 2,221 to 5,518 s each on 4 vCPUs (AMD EPYC, Intel Xeon).", "r²SCAN relaxation, 127 runs (156 atoms): 96 to 543 s each on 16 vCPUs (AMD EPYC, Intel Xeon).", "HSE06 single point, 4 runs (156 atoms): 345 to 803 s each on 16 vCPUs (AMD EPYC, Intel Xeon)."]}